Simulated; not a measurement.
{"property": "core-level binding energies and their shifts (XPS)", "surface": "Si(100)-(2×1), with one OH and one H on each dimer, and every OH on the same side of the row", "species": "Hf(NEtMe)4 (tetrakis(ethylmethylamido)hafnium), adsorbed whole. Its Hf is bonded to 1 H and 1 O of the surface. It accepts 2 hydrogen bonds.", "structure_from": "r²SCAN+rVV10 in our DFT code relaxed it, after a search with a learned potential. It's the lowest structure found in which the adsorbate stays whole, but the search also met a lower product of a reaction. In that functional it lies at -1.06 eV from the clean slab and the free adsorbate.", "series": ["Core levels after adsorption of compounds of Hf on Si(100)-(2×1), with one OH and one H on each dimer, and every OH on the same side of the row, changing the ligands", "Core levels after adsorption of Hf(NEtMe)4 on the hydroxylated (100) faces of Si and Ge, changing the share of Ge", "Core levels after adsorption of Hf(NEtMe)4 on Si(100), changing how the surface is ended"], "slab": "The slab was cut from the bulk crystal, with 7 atomic layers and an H-capped back. The lowest 2 layers and their H are held. The best arrangements from annealing with the learned potential PET-MAD-S were at most 0.01 eV lower in DFT. Its pattern was then repeated in a wider cell. Here its cell has 112 Si, 80 H, 8 O, Hf, 12 C and 4 N in all, on 2.36 nm², which makes 0.42 of the added species per nm². The clean face is metastable, as a rearranged form of a slab of 84 atoms lies about 0.8 eV lower in r²SCAN+rVV10.", "definition": "A binding energy is the energy that takes one electron out of that atom's core shell, with the other electrons relaxed and the nuclei held, as in the main line of an X-ray photoelectron spectrum (XPS). It counts from the clean face's vacuum level, with the substrate's own lines held where they are on the clean face, as spectra are aligned in practice. A measured spectrum counts from the sample's Fermi level, and so lies several eV lower, so it's the distances between the lines here, the substrate's included, that compare with one. A shift is this line less the other, so that a positive one is a higher binding energy. Its initial-state part is the change in the depth of the shell's Kohn–Sham level without a hole, and its final-state part is the rest, which is negative where the hole is better screened. Satellites, multiplets and vibrations are left out.", "method": "Plane-wave PAW DFT in VASP 6.6.1, in r²SCAN, HSE06 and PBEsol, all on that one structure, with a cutoff of 450 eV, real-space projectors, Gaussian smearing of 0.05 eV, a shifted 2×2 mesh, and the Coulomb kernel cut off across the vacuum. The PAW files are Si_GW, H, O, Hf_sv_GW, C and N_GW. Each energy is the difference of two self-consistent total energies, with and without the hole (ΔSCF). The hole is spherical and has no spin, and the rest of the core is frozen. The runs have no spin. The electron leaves the slab. Our own classical correction turns the thin slab, with a hole in every cell, into a thick solid with one hole. It treats the hole as a charge in a layered dielectric (after Komsa and Pasquarello, Phys. Rev. Lett. 110, 095505, 2013), whose permittivity is the slab's own answer to a field in r²SCAN. With a hole the bands' fillings are held, with few or no empty bands, so VASP's warnings of too few bands and of their order are expected. The energy is minimised until a step gains under 3 meV, or for at most 16 steps (twice, if those still gain over 30), in PBEsol from the ground state's orbitals, and then in each other functional from the last one's. That aims at the state which grows out of the ground state, though where the hole pulls an empty level down, electrons can drift into it. HSE06 took one point of that mesh, plus r²SCAN's change from there to the whole mesh. Charges are Bader's, from critic2, and count the hole's own. They're only a rough guide to a shift, since a hole makes its atom's basin swell, and the border between two atoms of one element moves easily. So a species' gain of Bader electrons overstates what the hole draws from the slab, most of all where its atom is bonded to the surface. A bond here is a distance within about 0.4 Å of the sum of two covalent radii.", "scale": "The calculation gives only differences, so each functional is made to match one measured line of each element, which no shift depends on: Hf 4f7/2 at 14.2 eV from the Fermi level in hafnium (as given by the X-Ray Data Booklet), with HSE06 made to match r²SCAN on HfCl4 gas instead; N 1s at 405.52 eV in NH3 gas (as given by Jana and Herbert, 2023); C 1s at 290.84 eV in CH4 gas (as given by Wang and Chong, 2025); O 1s at 539.9 eV in H2O gas (as given by Ozaki et al., 2016); Si 2p3/2 at 107.1 eV in SiH4 gas (our estimate from the 107.3 eV that Ozaki et al., 2016 give for Si 2p, which we take for the doublet's centre). ", "known_errors": "Our lab check was on bare and ended faces of Si, Ge, diamond and SiC, small organic molecules on Si and Ge, and bare III–V faces. r²SCAN missed 31 measured shifts between two lines of one element in one sample by 0.12 eV on average, or 25% of their mean size (HSE06 by 0.12 eV and PBEsol by 0.14 eV), and by 0.6 at most, and had the right sign in 24 of the 25 of 0.2 eV or more. It missed 6 distances between lines of unlike elements by 0.17 eV on average, or 0.06% (HSE06 by 0.16 eV and PBEsol by 0.24 eV), and by 0.3 at most. In a change of those from one species or surface to another it missed by 0.23 eV, or 25% of the changes' mean size. That met our own marks. It had no case like this one, with such a species on this sort of substrate, so these values' errors may be larger. A transition metal's own line in a compound is less sure: r²SCAN missed 6 measured shifts of Ti, Cr, Fe and Co between gases by 0.45 eV on average, or 18% (HSE06 by 0.30 eV). The scale of Hf is set in a metallic crystal, and carries over to other materials less well. On such scales r²SCAN's binding energies of gases were off from measurements by -0.1 to +0.1 eV for Sn, -1.2 to -0.3 eV for Ti, -1.1 to -0.3 eV for Cr, +0.3 to +0.4 eV for Fe and +0.2 to +0.9 eV for Co (at most 0.3%), and no other element was tested. A distance between such a line and another element's has that error too, and shifts between like compounds should be surer. On the molecules by which we chose the PAW files, r²SCAN's shifts differed on average from those of all-electron PySCF, whose whole core relaxes, by 0.04 eV for Hf (2%; 3 molecules; 0.25 eV in the final-state part alone), 0.04 eV for N (1%; 8 molecules; 0.02 eV in the final-state part alone), 0.05 eV for C (1%; 10 molecules; 0.03 eV in the final-state part alone), 0.03 eV for O (2%; 8 molecules; 0.05 eV in the final-state part alone) and 0.18 eV for Si (7%; 6 molecules; 0.11 eV in the final-state part alone). In tests on a few insulators and semiconductors, a line moved by 0.03 eV on average and 0.16 at most with the holes twice as far apart, at the same coverage (21 holes, in PBEsol); by 0.03 eV on average and 0.10 at most with a thicker slab (9 holes, in PBEsol); by 0.01 eV on average and 0.08 at most with a finer k-mesh (15 holes, in PBEsol); by 0.03 eV on average and 0.13 at most with a cutoff of 600 eV and exact projectors (9 holes, in r²SCAN). No shift of a surface species from a free molecule was checked against measurements, and such a one also has the error of the face's vacuum level. The lines are for this coverage, and include the field of the species in the other cells. In three PBEsol tests outside metals, a quarter of the coverage moved a line by 0.14 to 0.37 eV, or 14 to 27% of the species' change to the vacuum level. A line also depends on its structure: bonds 0.02 Å shorter moved one molecule's Hf 4f by 0.22 eV.", "substrate": {"about": "Its own lines are of a hole on one atom near the clean slab's middle, which is only 6 Å under its outermost atoms, moved by their initial-state shifts to the mean of that element's atoms there.", "binding_energy_eV": {"Si 2p3/2": {"r²SCAN": 103.57, "HSE06": 103.68, "PBEsol": 103.71}}, "standard_deviation_of_those_atoms'_levels_in_r²SCAN_eV": {"Si": 0.15}, "electronic_permittivity_in_the_slab's_middle_in_r²SCAN": 11.3, "change_of_the_vacuum_level_from_the_clean_face's_in_r²SCAN_eV": -0.19}, "lines": [{"line": "Hf 4f7/2", "atom": "Hf1", "which_is": "Hf in Hf(NEtMe)4, bonded to 4 N, and to O of the surface", "atoms_like_it_with_itself": 1, "bond_lengths_ang": {"N": [2.02, 2.04, 2.08, 2.12], "surface O": [2.55]}, "height_over_the_clean_face's_outermost_heavy_atom_ang": 2.6, "binding_energy_eV": {"r²SCAN": 19.95, "HSE06": 19.94, "PBEsol": 19.64}, "shifts": [{"from": "free Hf(NEtMe)4's Hf bonded to 4 N", "eV": {"r²SCAN": -0.19, "HSE06": -0.19, "PBEsol": -0.22}, "initial-state_part_in_r²SCAN_eV": 0.76, "final-state_part_in_r²SCAN_eV": -0.95}], "in_r²SCAN": {"bader_charge_without_and_with_the_hole_e": [2.37, 2.36], "species'_gain_of_bader_electrons_with_the_hole": 0.14, "correction_for_the_hole's_images_already_included_eV": 1.91}}, {"line": "N 1s", "atom": "N2", "which_is": "N in Hf(NEtMe)4, bonded to 2 C and Hf", "atoms_like_it_with_itself": 4, "bond_lengths_ang": {"C": [1.45, 1.45], "Hf": [2.02]}, "height_over_the_clean_face's_outermost_heavy_atom_ang": 4.4, "binding_energy_eV": {"r²SCAN": 402.33, "HSE06": 402.37, "PBEsol": 402.52}, "shifts": [{"from": "free Hf(NEtMe)4's N bonded to 2 C and Hf", "eV": {"r²SCAN": -0.42, "HSE06": -0.44, "PBEsol": -0.42}, "initial-state_part_in_r²SCAN_eV": 0.4, "final-state_part_in_r²SCAN_eV": -0.82}], "in_r²SCAN": {"bader_charge_without_and_with_the_hole_e": [-1.27, -1.2], "species'_gain_of_bader_electrons_with_the_hole": 0.11, "range_of_the_like_atoms'_initial-state_shifts_from_this_one_eV": [-0.24, 0.18], "correction_for_the_hole's_images_already_included_eV": 2.03}}, {"line": "C 1s", "atom": "C3", "which_is": "C in Hf(NEtMe)4, bonded to 3 H and N", "atoms_like_it_with_itself": 4, "bond_lengths_ang": {"H": [1.09, 1.1, 1.1], "N": [1.46]}, "height_over_the_clean_face's_outermost_heavy_atom_ang": 2.0, "binding_energy_eV": {"r²SCAN": 289.78, "HSE06": 289.8, "PBEsol": 289.72}, "shifts": [{"from": "free Hf(NEtMe)4's C bonded to 3 H and N (the mean of 4 such atoms, at 290.79 eV in r²SCAN, which lie from 290.73 to 290.92)", "eV": {"r²SCAN": -1.01, "HSE06": -1.01, "PBEsol": -1.04}, "initial-state_part_in_r²SCAN_eV": 0.16, "final-state_part_in_r²SCAN_eV": -1.17}], "in_r²SCAN": {"bader_charge_without_and_with_the_hole_e": [0.29, -0.77], "species'_gain_of_bader_electrons_with_the_hole": 0.1, "range_of_the_like_atoms'_initial-state_shifts_from_this_one_eV": [-0.32, 0.23], "correction_for_the_hole's_images_already_included_eV": 1.81}}, {"line": "C 1s", "atom": "C4", "which_is": "C in Hf(NEtMe)4, bonded to 2 H, N and C", "atoms_like_it_with_itself": 4, "bond_lengths_ang": {"H": [1.1, 1.1], "N": [1.47], "C": [1.52]}, "height_over_the_clean_face's_outermost_heavy_atom_ang": 3.0, "binding_energy_eV": {"r²SCAN": 290.08, "HSE06": 290.11, "PBEsol": 290.08}, "shifts": [{"from": "free Hf(NEtMe)4's C bonded to 2 H, N and C", "eV": {"r²SCAN": -0.74, "HSE06": -0.75, "PBEsol": -0.75}, "initial-state_part_in_r²SCAN_eV": 0.24, "final-state_part_in_r²SCAN_eV": -0.98}], "in_r²SCAN": {"bader_charge_without_and_with_the_hole_e": [0.39, -0.73], "species'_gain_of_bader_electrons_with_the_hole": 0.09, "range_of_the_like_atoms'_initial-state_shifts_from_this_one_eV": [-0.17, 0.08], "correction_for_the_hole's_images_already_included_eV": 1.91}}, {"line": "C 1s", "atom": "C5", "which_is": "C in Hf(NEtMe)4, bonded to 3 H and C", "atoms_like_it_with_itself": 4, "bond_lengths_ang": {"H": [1.09, 1.09, 1.09], "C": [1.53]}, "height_over_the_clean_face's_outermost_heavy_atom_ang": 5.1, "binding_energy_eV": {"r²SCAN": 289.47, "HSE06": 289.47, "PBEsol": 289.48}, "shifts": [{"from": "free Hf(NEtMe)4's C bonded to 3 H and C", "eV": {"r²SCAN": -0.64, "HSE06": -0.64, "PBEsol": -0.63}, "initial-state_part_in_r²SCAN_eV": 0.11, "final-state_part_in_r²SCAN_eV": -0.75}], "in_r²SCAN": {"bader_charge_without_and_with_the_hole_e": [0.01, -1.1], "species'_gain_of_bader_electrons_with_the_hole": 0.07, "range_of_the_like_atoms'_initial-state_shifts_from_this_one_eV": [0.0, 0.18], "correction_for_the_hole's_images_already_included_eV": 2.1}}, {"line": "O 1s", "atom": "O6", "which_is": "surface O bonded to H and Si, and to Hf of the species", "atoms_like_it_with_itself": 1, "bond_lengths_ang": {"H": [1.02], "Si": [1.67], "species Hf": [2.55]}, "hydrogen_bonds": ["donated to N, 1.65 Å from the H"], "height_over_the_clean_face's_outermost_heavy_atom_ang": 0.1, "binding_energy_eV": {"r²SCAN": 536.0, "HSE06": 535.95, "PBEsol": 535.97}, "in_r²SCAN": {"bader_charge_without_and_with_the_hole_e": [-1.53, -0.93], "correction_for_the_hole's_images_already_included_eV": 1.62}}], "agreement_of_the_functionals": {"shifts_whose_sign_they_agree_on": 5, "shifts_whose_sign_they_disagree_on": 0, "their_mean_span": "0.02 eV, or 4% of the shifts' mean size"}, "clean_face's_top_atoms'_binding_energies_in_r²SCAN_eV": ["O bonded to H and Si, 0.0 Å deep: 536.60"], "structure": {"about": "In Å, with z along the outward normal. The atoms with lines are numbered, and the rest of the species and the slab's nearest atoms follow.", "cell_ang": [[15.375, 0.0, 0.0], [0.0, 15.375, 0.0], [0.0, 0.0, 28.0]], "atoms": ["Hf1 0.00 0.00 0.00", "N2 -0.33 0.83 1.81", "C3 -1.59 -2.36 -0.66", "C4 -3.08 -0.85 0.43", "C5 2.28 -2.43 2.53", "O6 0.48 -0.32 -2.49", "C 2.35 -1.17 1.67", "N 1.56 -1.24 0.44", "C 2.10 -2.23 -0.48", "H 1.25 -2.67 2.78", "H 2.71 -3.29 2.01", "H 2.85 -2.29 3.45", "H 3.40 -0.97 1.41", "H 2.00 -0.32 2.26", "H 1.64 -2.13 -1.46", "H 3.18 -2.09 -0.61", "H 1.93 -3.26 -0.14", "C 0.75 2.51 3.32", "C -0.30 2.21 2.26", "C -0.73 -0.11 2.85", "H 1.75 2.25 2.96", "H 0.56 1.96 4.24", "H 0.74 3.58 3.57", "H -1.30 2.49 2.65", "H -0.12 2.84 1.38", "H -0.01 -0.17 3.67", "H -0.81 -1.12 2.43", "H -1.71 0.16 3.27", "C 2.80 1.94 -0.29", "C 1.66 2.58 -1.06", "N 0.45 1.78 -0.99", "C -0.77 2.44 -1.44", "H 3.04 0.95 -0.69", "H 2.54 1.83 0.77", "H 3.70 2.56 -0.35", "H 1.45 3.59 -0.66", "H 1.98 2.73 -2.10", "H -1.65 1.84 -1.15", "H -0.83 2.55 -2.53", "H -0.89 3.43 -0.99", "C -3.54 0.59 0.65", "N -1.86 -0.95 -0.37", "H -4.44 0.60 1.27", "H -3.77 1.07 -0.30", "H -2.77 1.17 1.16", "H -3.89 -1.40 -0.08", "H -2.95 -1.35 1.40", "H -2.42 -2.82 -1.22", "H -1.46 -2.96 0.25", "H -0.69 -2.47 -1.27", "H 0.61 0.65 -2.18", "Si 0.55 -0.74 -4.10", "H -2.66 -0.41 -1.83", "H -3.32 -3.74 -2.82", "H 0.58 4.34 -2.76", "H 0.56 -3.73 -2.81", "O -3.34 -0.13 -2.52", "O 4.48 -0.02 -2.58", "H 4.41 4.11 -2.74", "H 5.36 0.09 -2.21", "H -3.27 4.12 -2.74", "H 4.42 -3.62 -2.75", "Si 0.58 4.71 -4.20", "Si -3.28 -3.12 -4.18", "Si 0.56 -3.15 -4.18", "Si -1.35 4.00 -5.36", "Si -1.36 -0.07 -5.33", "H -6.45 0.02 -2.10", "Si 2.49 -0.05 -5.29", "Si 2.50 4.01 -5.36", "Si -3.27 4.63 -4.14"]}, "run_times": ["the ground state of a slab in VASP, in PBEsol and then r²SCAN, with its answer to a field (217 atoms): 1,510 s on 32 vCPUs (Intel Xeon).", "the ground state of a slab in VASP, in PBEsol and then r²SCAN and then HSE06 (217 atoms): 4,327 s on 32 vCPUs (Intel Xeon).", "a core hole of a slab in VASP, in PBEsol and then r²SCAN, 6 runs (217 atoms): 811 to 1,578 s each on 32 vCPUs (AMD EPYC, Intel Xeon).", "a core hole of a slab in VASP, in PBEsol and then r²SCAN and then HSE06, 6 runs (217 atoms): 2,855 to 4,163 s each on 32 vCPUs (AMD EPYC, Intel Xeon)."]}